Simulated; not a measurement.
{"material": "amorphous SiO₂/largely crystalline HfO₂ with an oxide layer of W, at 10.9×10¹⁴ cations/cm²", "family": "thinner and thicker dipole layers between amorphous silica and largely crystalline hafnia", "design": {"dopant": "W", "codopant": null, "share": 50, "cations": 12}, "added_cations_1e14_per_cm2": {"W": 10.88}, "method": "Learned potentials made this structure. NEP89 quenched the two films, and PET-MAD relaxed them, and then, with every mass set to 25 u, melted the middle of the stack at 5000 K, held it at 3200 K for 4.5 ps, cooled it to 1400 K in 9 ps and then to 100 K, and relaxed it. r²SCAN at 500 eV (PAW, Γ point, dipole correction) then relaxed it for up to 12 steps, towards 0.12 eV/Å. Atoms tagged 0 stayed where the potentials put them, and those tagged 2 moved as one body. The undoped stacks' and crystalline oxides' values were calculated beforehand in the DFT code, with the same PAW files. A threshold shift is the vacuum step of a blank, which is the same stack with a layer of HfO₂, less this stack's. Each film's order is measured by the strongest Bragg peak of its outermost 12 cations, which is 1 in a perfect crystal. With only that many atoms, even a glass has a sizeable peak by chance. They are mostly atoms that are held during the melt, so either film can be less ordered nearer the layer. A cell counts only if a chain of bonds to oxygen joins the silica to the hafnia. By our own rule, a bond is within 1.25 times the sum of two covalent radii, or 3.1 Å for Ag, Cd, Hg, Tl, Pb, Bi and Po. This test wasn't applied to the blank's cells, or to those of the check against measurements. The blank's layer has as many cations as this one. What HSE06 adds to the blank is taken from a blank with eight.", "check_against_measurements": "At this dose the method failed its check. With La, Al and Y, mean shifts from the blank were 0.37 V off, where predicting no shift gives 0.29, though the three came out in the measured order. From the stack with no layer, which wasn't the check's zero, they were 0.20 V off. The measured values were interpolated or scaled from other doses, and the other elements and quantities are unchecked at this one. No measured shift was compared for W.", "limits": "There is no silicon channel, gate metal or fixed charge, and the layer was put at the interface by hand. The potentials have no explicit long-range electrostatics. PET-MAD's energies favour large dipoles more than r²SCAN's do, so it probably exaggerates differences between layers. The slab's free faces can set its gap. The melt's height is fixed by an assumed volume for each oxide, which the added thickness mostly repeats.", "zero_of_the_shifts": "The blank only adds HfO₂ to HfO₂, which should shift nothing, yet its vacuum step lies 0.41 ± 0.05 V from that of the stack with no layer, for an unknown cause. So the zero of these shifts is unsure by about that much, and those from the blank were mostly more negative than the measured ones. This layer's mean shift is negative from the blank and positive from the stack with no layer, so the calculation doesn't show which way it moves a threshold.", "threshold_shift_of_all_cells_V": {"mean": -0.392, "standard_error": 0.086, "cells": 108, "mean_from_the_stack_with_no_layer": 0.01}, "r2SCAN": {"vacuum_step_hafnia_less_silica_eV": -2.068, "slab_gap_eV": 2.651, "highest_filled_state_shares": {"O": 0.95, "Si": 0.02, "Hf": 0.0, "W": 0.02}, "lowest_empty_state_shares": {"O": 0.39, "Si": 0.0, "Hf": 0.06, "W": 0.55}, "threshold_shift_V": 0.191, "largest_force_left_eV_per_angstrom": 0.083, "dopants": {"W": {"effective_coordination_number": 4.6, "oxygen_bond_angstrom": 1.837, "share_of_its_oxygens_on_Si": 0.12, "share_of_its_oxygens_on_Hf": 0.55}}, "strongest_Bragg_peak_of_the_outermost": {"Hf": 1.0, "Si": 0.51}, "fewest_bonds_to_cut_to_part_the_films": 6, "Si_O_Si_bridges": 45, "oxygens_on_one_Si": 6, "O_O_bonds": 0}, "structure_from_the_learned_potentials": {"cell_angstrom": [10.5, 10.5, 33.0], "elements": "O O O O O O Si O O O O Si O Si O O O O O O Si Si O O O Si O O Si Si O O Si O O O Si Si O O O Si O Si O Si O O O O O Si Si Si O O Si Si O Si O Si O Si O O O Si O O O Si O O O Hf O O O Hf Hf Hf O O O Hf Hf O O O O O O O O O O O Hf O O Hf O Hf O Hf O O Hf Hf O O Hf O O Hf Hf Hf O O O O O Hf Hf Hf O O O O O O Hf O O O Hf Hf O O Hf Hf O O O O O O O O O O O O O O O O W O W W O W O O O O W W O O O O O W O O O O W W W O W W O O O O O O", "tags": "100011010110110101000100011010111101001101001011100110001101101100100010121122221211212212122221111112212112212121122112222121111212211211122212111111111111111111111111111111111111111111111111", "positions_angstrom": [[0.467, 5.621, 13.168], [0.661, 9.747, 8.184], [6.392, 0.08, 5.92], [7.056, 6.276, 7.809], [9.578, 1.958, 11.499], [6.671, 4.244, 9.639], [3.548, 4.322, 8.431], [7.251, 9.127, 14.938], [1.014, 5.761, 5.562], [1.244, 9.717, 10.752], [5.871, 8.575, 12.716], [2.032, 4.522, 5.86], [5.259, 6.324, 11.513], [6.849, 9.375, 9.946], [0.21, 8.219, 6.066], [8.584, 1.838, 9.296], [8.786, 9.761, 6.909], [3.662, 5.343, 9.658], [6.623, 9.384, 8.334], [3.448, 2.837, 9.079], [7.683, 5.137, 8.74], [4.882, 9.66, 12.031], [4.848, 4.446, 7.462], [6.923, 8.059, 5.984], [3.56, 4.6, 5.209], [10.335, 5.528, 9.361], [4.909, 3.781, 11.47], [0.083, 6.417, 7.973], [1.471, 0.018, 9.388], [8.781, 2.547, 7.934], [7.986, 5.925, 15.364], [2.88, 5.395, 12.144], [2.002, 9.3, 12.111], [3.495, 8.874, 11.711], [0.452, 0.403, 5.806], [1.14, 3.516, 11.693], [10.4, 6.648, 6.363], [6.131, 1.59, 6.487], [10.448, 3.875, 9.496], [8.792, 3.788, 14.474], [1.228, 3.154, 5.412], [1.314, 5.121, 11.87], [7.602, 1.926, 7.046], [0.953, 1.858, 6.372], [0.838, 5.973, 10.552], [5.069, 4.354, 5.855], [8.781, 5.825, 9.724], [5.518, 10.036, 10.583], [6.848, 1.964, 11.166], [2.431, 1.623, 6.982], [10.278, 2.245, 7.427], [0.266, 2.693, 10.604], [8.275, 1.315, 10.759], [3.51, 1.493, 8.174], [5.62, 2.829, 5.535], [5.017, 1.381, 7.64], [6.46, 7.314, 11.92], [6.462, 3.532, 11.095], [8.871, 6.285, 5.876], [4.169, 5.211, 11.202], [0.988, 1.528, 9.753], [7.275, 6.494, 6.218], [7.074, 7.868, 10.514], [0.643, 7.117, 13.794], [2.263, 4.556, 7.472], [8.531, 4.134, 7.802], [8.113, 10.222, 10.584], [10.399, 9.663, 6.739], [6.222, 5.468, 5.463], [3.064, 0.186, 8.983], [1.172, 8.035, 12.612], [7.186, 9.444, 6.799], [9.513, 9.467, 20.111], [3.886, 10.282, 27.779], [5.152, 0.358, 21.707], [8.898, 2.181, 23.504], [9.122, 2.635, 25.778], [7.382, 7.842, 27.734], [7.388, 10.285, 27.782], [5.633, 3.883, 27.362], [10.184, 5.479, 19.981], [7.384, 1.224, 26.257], [0.429, 6.264, 24.166], [7.242, 1.38, 24.186], [3.883, 2.589, 27.729], [4.483, 3.656, 15.948], [3.888, 6.469, 26.256], [9.135, 0.105, 25.968], [6.941, 9.299, 23.866], [3.882, 5.032, 27.787], [0.399, 9.546, 24.381], [2.128, 2.629, 25.776], [0.388, 5.029, 27.791], [9.13, 7.883, 25.776], [5.637, 0.106, 25.964], [2.136, 0.548, 22.724], [8.836, 4.047, 23.276], [4.266, 9.26, 23.867], [2.132, 5.901, 22.987], [6.019, 7.982, 21.654], [8.502, 5.914, 21.102], [5.637, 9.134, 27.354], [5.631, 2.632, 25.774], [5.677, 7.59, 23.582], [7.383, 5.034, 27.791], [9.199, 5.913, 23.062], [7.372, 6.529, 24.063], [0.378, 2.587, 27.732], [9.132, 3.884, 27.366], [5.58, 0.296, 23.552], [5.636, 5.353, 25.972], [1.994, 7.795, 22.482], [7.385, 6.472, 26.262], [3.928, 1.549, 24.192], [1.491, 2.053, 18.306], [2.138, 9.131, 27.354], [0.389, 6.466, 26.259], [5.226, 9.516, 20.245], [3.662, 0.294, 19.514], [2.144, 7.878, 25.77], [7.377, 2.591, 27.734], [3.892, 7.84, 27.727], [9.136, 5.357, 25.979], [9.022, 9.219, 23.923], [3.884, 1.22, 26.254], [9.219, 4.616, 16.329], [9.195, 0.243, 22.585], [3.356, 5.703, 21.301], [7.925, 2.123, 21.625], [0.393, 7.837, 27.726], [3.646, 5.344, 15.086], [2.136, 5.351, 25.969], [9.136, 9.136, 27.359], [2.306, 3.581, 22.888], [2.841, 4.191, 17.07], [0.386, 10.278, 27.785], [8.091, 7.933, 20.618], [2.212, 9.098, 23.836], [3.911, 6.472, 24.041], [2.133, 0.103, 25.965], [0.384, 1.219, 26.259], [2.134, 3.883, 27.362], [6.792, 7.283, 19.24], [5.637, 7.882, 25.77], [7.256, 9.943, 20.524], [10.045, 3.694, 19.173], [9.104, 7.963, 22.458], [3.058, 6.866, 17.504], [0.461, 5.425, 21.797], [1.702, 7.082, 15.011], [4.718, 9.894, 15.537], [6.714, 1.018, 16.389], [5.95, 4.209, 14.412], [3.778, 8.041, 19.998], [8.331, 1.448, 18.988], [4.84, 5.612, 18.983], [3.588, 3.045, 19.969], [0.532, 5.278, 16.443], [8.996, 8.942, 15.467], [8.1, 9.226, 17.2], [8.663, 0.76, 20.704], [3.272, 1.864, 18.775], [7.506, 4.182, 12.138], [2.184, 2.041, 23.694], [4.391, 2.104, 17.4], [9.692, 10.424, 15.062], [1.538, 8.731, 18.881], [9.525, 2.645, 16.836], [10.414, 8.896, 18.46], [10.098, 1.994, 18.404], [10.355, 0.182, 17.935], [9.638, 7.283, 19.236], [5.933, 4.453, 17.056], [4.623, 0.341, 13.055], [6.022, 7.229, 16.707], [6.336, 9.875, 16.557], [9.71, 7.699, 14.261], [2.087, 10.4, 13.318], [10.313, 8.209, 16.754], [10.352, 1.397, 20.395], [2.356, 5.817, 16.279], [3.336, 6.369, 19.648], [7.478, 4.903, 13.886], [7.456, 6.559, 12.931], [3.379, 0.408, 14.648], [6.439, 6.049, 17.886], [8.21, 5.411, 17.923], [5.689, 9.718, 18.252], [2.26, 0.151, 15.938], [0.389, 1.842, 24.151], [3.681, 2.173, 14.766], [1.598, 5.878, 19.341]]}, "structure_after_r2SCAN": {"cell_angstrom": [10.5, 10.5, 33.0], "elements": "O O O O O O Si O O O O Si O Si O O O O O O Si Si O O O Si O O Si Si O O Si O O O Si Si O O O Si O Si O Si O O O O O Si Si Si O O Si Si O Si O Si O Si O O O Si O O O Si O O O Hf O O O Hf Hf Hf O O O Hf Hf O O O O O O O O O O O Hf O O Hf O Hf O Hf O O Hf Hf O O Hf O O Hf Hf Hf O O O O O Hf Hf Hf O O O O O O Hf O O O Hf Hf O O Hf Hf O O O O O O O O O O O O O O O O W O W W O W O O O O W W O O O O O W O O O O W W W O W W O O O O O O", "tags": "100011010110110101000100011010111101001101001011100110001101101100100010121122221211212212122221111112212112212121122112222121111212211211122212111111111111111111111111111111111111111111111111", "positions_angstrom": [[0.476, 5.775, 13.203], [0.661, 9.747, 8.184], [6.392, 0.08, 5.92], [7.056, 6.276, 7.809], [9.564, 1.984, 11.505], [6.687, 4.268, 9.689], [3.548, 4.322, 8.431], [7.129, 9.264, 15.131], [1.014, 5.761, 5.562], [1.27, 9.741, 10.756], [5.878, 8.561, 12.755], [2.032, 4.522, 5.86], [5.266, 6.309, 11.547], [6.818, 9.388, 9.954], [0.21, 8.219, 6.066], [8.588, 1.848, 9.3], [8.786, 9.761, 6.909], [3.657, 5.353, 9.658], [6.623, 9.384, 8.334], [3.448, 2.837, 9.079], [7.683, 5.137, 8.74], [4.88, 9.657, 12.105], [4.848, 4.446, 7.462], [6.923, 8.059, 5.984], [3.56, 4.6, 5.209], [10.333, 5.554, 9.371], [4.86, 3.777, 11.464], [0.083, 6.417, 7.973], [1.468, 0.039, 9.385], [8.781, 2.547, 7.934], [7.746, 6.113, 15.457], [2.866, 5.442, 12.152], [1.975, 9.435, 12.168], [3.46, 8.896, 11.866], [0.452, 0.403, 5.806], [1.078, 3.593, 11.744], [10.4, 6.648, 6.363], [6.131, 1.59, 6.487], [10.464, 3.902, 9.504], [8.759, 4.017, 14.628], [1.228, 3.154, 5.412], [1.287, 5.2, 11.905], [7.602, 1.926, 7.046], [0.953, 1.858, 6.372], [0.808, 6.03, 10.579], [5.069, 4.354, 5.855], [8.776, 5.83, 9.728], [5.48, 10.01, 10.63], [6.837, 1.981, 11.165], [2.431, 1.623, 6.982], [10.278, 2.245, 7.427], [0.264, 2.73, 10.626], [8.264, 1.334, 10.762], [3.51, 1.493, 8.174], [5.62, 2.829, 5.535], [5.017, 1.381, 7.64], [6.46, 7.32, 11.921], [6.427, 3.543, 11.131], [8.871, 6.285, 5.876], [4.149, 5.222, 11.206], [0.994, 1.554, 9.783], [7.275, 6.494, 6.218], [7.052, 7.878, 10.515], [0.568, 7.258, 13.872], [2.263, 4.556, 7.472], [8.531, 4.134, 7.802], [8.079, 10.241, 10.588], [10.399, 9.663, 6.739], [6.222, 5.468, 5.463], [3.064, 0.186, 8.983], [1.045, 8.278, 12.76], [7.186, 9.444, 6.799], [9.151, 9.8, 20.305], [3.48, 10.684, 28.037], [4.785, 0.685, 21.934], [8.483, 2.572, 23.732], [8.717, 3.037, 26.036], [6.976, 8.244, 27.992], [6.982, 10.686, 28.04], [5.228, 4.285, 27.62], [9.898, 5.811, 20.216], [6.979, 1.626, 26.515], [0.057, 6.638, 24.424], [6.838, 1.783, 24.432], [3.478, 2.991, 27.987], [4.348, 3.893, 16.02], [3.483, 6.871, 26.514], [8.73, 0.507, 26.226], [6.53, 9.703, 24.107], [3.477, 5.434, 28.045], [-0.004, 9.926, 24.646], [1.723, 3.031, 26.034], [-0.017, 5.431, 28.049], [8.724, 8.285, 26.034], [5.232, 0.508, 26.222], [1.729, 0.929, 22.978], [8.37, 4.445, 23.565], [3.862, 9.665, 24.122], [1.77, 6.29, 23.224], [5.675, 8.342, 21.885], [8.204, 6.265, 21.339], [5.232, 9.536, 27.612], [5.225, 3.034, 26.032], [5.302, 7.988, 23.81], [6.978, 5.436, 28.049], [8.843, 6.279, 23.298], [6.989, 6.947, 24.323], [-0.027, 2.989, 27.99], [8.726, 4.286, 27.624], [5.172, 0.698, 23.784], [5.231, 5.755, 26.23], [1.606, 8.178, 22.732], [6.979, 6.874, 26.52], [3.519, 1.94, 24.452], [1.231, 2.356, 18.517], [1.733, 9.533, 27.612], [-0.017, 6.868, 26.517], [4.911, 9.883, 20.421], [3.436, 0.68, 19.634], [1.739, 8.28, 26.028], [6.972, 2.992, 27.992], [3.486, 8.242, 27.985], [8.731, 5.758, 26.237], [8.616, 9.595, 24.166], [3.479, 1.622, 26.512], [9.027, 4.92, 16.492], [8.816, 0.613, 22.84], [3.05, 6.085, 21.57], [7.644, 2.512, 21.817], [-0.012, 8.239, 27.984], [3.578, 5.627, 15.295], [1.731, 5.753, 26.227], [8.73, 9.537, 27.617], [1.916, 3.923, 23.067], [2.604, 4.344, 17.12], [-0.019, 10.68, 28.043], [7.773, 8.265, 20.842], [1.81, 9.477, 24.093], [3.513, 6.876, 24.31], [1.728, 0.505, 26.223], [-0.022, 1.621, 26.517], [1.729, 4.284, 27.62], [6.528, 7.529, 19.471], [5.232, 8.283, 26.028], [6.92, 10.303, 20.779], [9.77, 3.984, 19.492], [8.724, 8.331, 22.715], [2.799, 7.07, 17.717], [0.118, 5.781, 22.061], [1.607, 7.246, 15.109], [4.658, 10.16, 15.686], [6.682, 1.205, 16.609], [5.869, 4.325, 14.549], [3.508, 8.361, 20.153], [8.029, 1.802, 19.232], [4.573, 5.901, 19.236], [3.43, 3.44, 19.99], [0.338, 5.569, 16.612], [8.874, 9.023, 15.611], [7.964, 9.353, 17.369], [8.339, 1.093, 20.921], [3.06, 2.229, 18.844], [7.375, 4.17, 12.278], [1.776, 2.423, 23.94], [4.197, 2.347, 17.47], [9.572, 10.491, 15.168], [1.206, 9.116, 19.188], [9.291, 2.993, 17.12], [10.106, 9.204, 18.662], [9.85, 2.305, 18.679], [10.004, 0.498, 18.133], [9.332, 7.608, 19.457], [5.679, 4.723, 17.268], [4.678, 0.348, 13.145], [5.824, 7.48, 16.924], [6.221, 10.083, 16.75], [9.626, 7.745, 14.45], [2.109, 10.647, 13.258], [10.201, 8.459, 16.973], [10.07, 1.654, 20.619], [2.194, 6.026, 16.437], [3.071, 6.668, 19.88], [7.398, 5.01, 13.971], [7.505, 6.594, 12.917], [3.368, 0.623, 14.642], [6.205, 6.301, 18.106], [7.998, 5.718, 18.087], [5.521, 9.976, 18.441], [2.195, 0.363, 15.874], [-0.019, 2.252, 24.408], [3.676, 2.389, 14.765], [1.312, 6.201, 19.597]]}, "notes_on_the_results": {"note": "This is one small cell. Its step scatters from cell to cell by 0.6 to 1.2 V, depending on the layer, so only the mean of many is a prediction. A state's shares are as the DFT code divides it among the atoms, and another division would give other shares. In 25 of the 108 cells in the mean, cutting 3 bonds or fewer would part the two films. The other 83 have a mean shift of −0.36 ± 0.10 V."}, "run_times": ["melt and quench of 2 cells with the learned potential PET-MAD, 64 runs (192 atoms): 2,823 to 6,207 s each on 4 vCPUs (AMD EPYC, Intel Xeon).", "r²SCAN relaxation, 128 runs (192 atoms): 179 to 1,510 s each on 16 vCPUs (AMD EPYC, Intel Xeon).", "HSE06 single point, 4 runs (192 atoms): 663 to 1,367 s each on 16 vCPUs (AMD EPYC, Intel Xeon)."]}